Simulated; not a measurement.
{"formula": "Zr2CoRhSb2", "space_group": "Pm", "property": "spin–orbit splittings at the band edges", "method": {"name": "r²SCAN with spin–orbit coupling", "program": "dft", "known_error": "In our tests on 11 semiconductors with no atom heavier than tellurium, r²SCAN's split-off energies were typically 5% under the measured ones (in Carrier and Wei, arXiv:cond-mat/0403409), while its gaps are usually too narrow, and its spin splittings have had only one test against measurement (Sakano et al., arXiv:1205.3005)."}, "notes": ["The bands, and so the gap, were made self-consistent with spin–orbit coupling, with no atom moved.", "Coordinates of k are in the reciprocal axes of the conventional cell.", "The remaining notes are on the crystal's structure and ground state.", "r²SCAN puts the magnetic metals Cr, Fe and Co too low in energy beside many of their compounds, so one that has been made can seem unstable, most of all where that element is among its competing phases."], "caution": "The crystal's structure or ground state is in some doubt; see the notes after the results.", "structure": {"cell": {"a": 7.583, "b": 4.37, "c": 14.507, "beta": 99.89}, "sites": [["Zr", "1a", 0, 0, 0], ["Zr", "1a", 0.2429, 0, 0.7488], ["Zr", "1a", 0.4907, 0, 0.4906], ["Zr", "1a", 0.7512, 0, 0.2493], ["Zr", "1b", 0.2388, 0.5, 0.248], ["Zr", "1b", 0.4859, 0.5, 0.9961], ["Zr", "1b", 0.7419, 0.5, 0.7458], ["Zr", "1b", 0.9916, 0.5, 0.49], ["Co", "1a", 0.0573, 0, 0.1862], ["Co", "1a", 0.3036, 0, 0.9351], ["Co", "1a", 0.8063, 0, 0.4308], ["Co", "1b", 0.3035, 0.5, 0.4303], ["Rh", "1a", 0.554, 0, 0.6821], ["Rh", "1b", 0.0547, 0.5, 0.6829], ["Rh", "1b", 0.5566, 0.5, 0.1851], ["Rh", "1b", 0.8063, 0.5, 0.9353], ["Sb", "1a", 0.1195, 0, 0.3706], ["Sb", "1a", 0.3625, 0, 0.1212], ["Sb", "1a", 0.6112, 0, 0.8736], ["Sb", "1a", 0.8658, 0, 0.614], ["Sb", "1b", 0.1235, 0.5, 0.8738], ["Sb", "1b", 0.3642, 0.5, 0.614], ["Sb", "1b", 0.6186, 0.5, 0.3738], ["Sb", "1b", 0.8756, 0.5, 0.1249]], "relaxed_in": "r²SCAN", "starting_structure": "a calculated one from the Open Quantum Materials Database"}, "values": {"r²SCAN_gap_without_the_coupling_eV": 1.02, "r²SCAN_gap_with_the_coupling_eV": 0.99, "valence_top_at": "Γ", "conduction_bottom_at": "zone-boundary point k = (0.5, 0.5, −0.5)", "valence_spin_splitting_meV": 0, "valence_spin_splitting_coefficient_α_eV_Å": "under 0.05", "conduction_spin_splitting_meV": 0, "conduction_spin_splitting_coefficient_α_eV_Å": 0.06}, "ground_state": {"method": "r²SCAN", "program": "dft", "energy_above_hull_meV_per_atom": 12, "magnetic_order": "none"}, "notes_on_the_results": {"notes": ["Without the coupling, neither edge is a threefold level that lies clear of the other bands, so no split-off energy is given.", "Spins at the valence edge: the band's two branches lie within 1 meV of each other. Near Γ they have no splitting that is linear in k, or one with a coefficient under 0.05 eV Å. The fit gives about 0.048, which is too small to be resolved here.", "Spins at the conduction edge: the band's two branches lie within 1 meV of each other. Near the zone-boundary point k = (0.5, 0.5, −0.5) they part by 2αk, with a linear coefficient α of 0.06 eV Å roughly across [2 0 1] and next to nothing along it. The spins turn the opposite way to k as k goes round the point, in Dresselhaus's pattern. Their component along any one axis makes up at most 53% of their squared length, with each direction of k weighted by its splitting squared. Rashba's pattern makes up 1% of the spins' squared length, with the same weights.", "The remaining notes are on the crystal's structure and ground state.", "Without spin–orbit coupling, a narrow gap in r²SCAN of a compound of Sb, Te, Hg or Tl can be too wide as well as too narrow."]}, "run_times": {"this_property": ["r²SCAN+SOC single point with band energies (24 atoms, 24 k-points, with a search for the band edges over many further k-points): 4.2 min on 16 vCPUs (AMD EPYC)."]}}